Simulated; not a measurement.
{"formula": "TlFeCrF6", "space_group": "Cc", "property": "effective masses", "method": {"name": "r²SCAN+U without spin–orbit coupling or phonons, as the bare bands' conductivity masses, averaged over each edge's carriers at 300 K", "program": "The DFT code and BoltzTraP2 26.3.1"}, "notes": ["A carrier's mass is the harmonic mean over directions.", "The distance to the next band is the least at one k-point, among the states within 0.1 eV of the edge.", "A density-of-states mass is that of one band with both spins which would hold as many carriers.", "Spin–orbit coupling on its heavy atoms can change the masses markedly.", "The moments are held in their order, which a real crystal may have lost at 300 K. Another order, even of nearly the same energy, can halve or double a heavy mass.", "Values are capped at 50 mₑ. A heavier mass is only rough, and the interpolation's noise can make it far too light.", "These masses can depend strongly on the U, and with the same U two codes differed by a quarter in one of our tests. Real carriers in such a crystal may hop as small polarons, which are left out.", "Coordinates of k are in the reciprocal axes of the conventional cell.", "The remaining notes are on the crystal's structure and ground state.", "The crystal's structure is within 0.1 Å of space group P-31c.", "In our tests on five chlorides and bromides, the gap in r²SCAN with a U was up to 1.5 eV too narrow. We have tested no fluoride, whose gap may be several eV too narrow.", "r²SCAN+U can choose the wrong magnetic order, or give one to a crystal that really has none.", "With a U, an order of the d orbitals can distort a crystal far more than it really does."], "caution": "Some of these results are doubtful; see the notes after them.", "structure": {"cell": {"a": 5.401, "b": 9.276, "c": 11.969, "beta": 90.18}, "sites": [["Tl", "4a", 0, 0.0001, 0], ["Fe", "4a", 0.0011, 0.3322, 0.25], ["Cr", "4a", 0.0016, 0.3331, 0.7498], ["F", "4a", 0.1282, 0.486, 0.8405], ["F", "4a", 0.1695, 0.1898, 0.8373], ["F", "4a", 0.2046, 0.1831, 0.3379], ["F", "4a", 0.2924, 0.3207, 0.6595], ["F", "4a", 0.3301, 0.3067, 0.1602], ["F", "4a", 0.3719, 0.0087, 0.1633]], "relaxed_in": "r²SCAN+U (U = 2.5 eV on Fe and 1 eV on Cr)", "starting_structure": "a calculated one from the Alexandria database"}, "values": {"electron_mass_mₑ": 6.2, "electron_masses_by_direction_mₑ": {"at 25° from a": 5.4, "along b": 6.0, "along [101]": 7.5}, "electron_density_of_states_mass_mₑ": 7.8, "effective_density_of_conduction_states_at_300_K_per_cm3": 5.5e+20, "conduction_bottom_at": "near k = (0.25, 0.83, 0.33)", "distance_to_the_next_conduction_band_of_its_spin_eV": 0.0, "distance_to_the_conduction_bottom_of_the_other_spin_eV": 0.77, "hole_mass_mₑ": "over 50", "hole_masses_by_direction_mₑ": {"at 5° from a": "over 50", "across that direction": "over 50"}, "hole_density_of_states_mass_mₑ": 35, "effective_density_of_valence_states_at_300_K_per_cm3": 5.2e+21, "valence_top_at": "zone-boundary point k = (0.5, 0.5, 0)", "distance_to_the_next_valence_band_of_its_spin_eV": 0.0, "distance_to_the_valence_top_of_the_other_spin_eV": 1.24}, "ground_state": {"method": "r²SCAN+U", "program": "dft", "energy_above_hull_meV_per_atom": 30, "magnetic_order": "ferromagnetic", "kind_of_order_is_decided_in_this_method": false}, "notes_on_the_results": {"notes": ["Holes, whose edge lies at the zone-boundary point k = (0.5, 0.5, 0): 1000 mₑ at 5° from a and 1700 across that direction, with a harmonic mean of 1400. Their density-of-states mass, that of one band with both spins which would hold as many carriers as all their valleys do, is 34.9 mₑ. Two bands of one spin meet at the edge, to within 5 meV. The other spin's edge lies about 1.24 eV lower.", "HSE06 puts the valence top at zone-boundary point k = (0.5, 0.5, −0.5), so the holes' masses may differ from these.", "The remaining notes are on the crystal's structure and ground state.", "The crystal's relaxation began in space group P-31c with 18 atoms in the primitive cell, and didn't keep that symmetry.", "The magnetic order is undecided, since the lowest states are too close to rank with confidence."], "on_the_method": {"known_error": "We have no test on magnets or on bands as narrow as its electrons' and holes', whose masses depend strongly on the functional and the U, and whose real carriers often hop as small polarons."}}, "run_times": {"this_property": ["r²SCAN+U single point with band energies, 6 runs (18 atoms, 128 k-points, spin-polarised): from 19 s (bands at 2 k-points) to 2.6 min (bands at 320 k-points) on 16 vCPUs (Intel Xeon), summing to 9.9 min.", "BoltzTraP2, band interpolation and Boltzmann transport (18 atoms, 6 bands, 528 irreducible k-points): 6 s on 4 vCPUs (Intel Xeon).", "Together these used 2.6 vCPU-hours."]}}